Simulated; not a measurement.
{"formula": "Ni2FeSbO6", "space_group": "R3", "property": "piezoelectric response", "method": {"name": "r²SCAN+U (U = 2.4 eV on Ni and 2.5 eV on Fe), from the Berry phases and stresses of strained cells, the Born charges and the vibrations at Γ, at 0 K, with those charges from Berry phases, and with the electronic permittivity in HSE06, in its magnetic order", "program": "dft", "known_error": "In our tests of r²SCAN on three crystals like wurtzite, d₃₃ was 2 to 20% from the measured one, and a soft crystal's coefficients, or those whose electrons' and atoms' parts largely cancel, can be much further off; none of those tests was on a magnet."}, "notes": ["Perturbation theory here doesn't take r²SCAN with spin, so the electronic permittivity, on which k² and g rest in part, is HSE06's. In our tests HSE06's electronic permittivity was 5% below the measured one in MnO, and 7 to 25% below PBEsol+U's in four oxides.", "The coefficients are the independent ones of one domain, in Voigt's notation, with x along a and y in the plane of a and b. e is for a held strain, and d for a free crystal. Both change sign in the inverted crystal.", "The values leave out spin–orbit coupling.", "The remaining notes are on the crystal's structure and ground state.", "In our tests on oxides, the gap in r²SCAN with a U missed measured ones by 0.5 eV on average, and was about as often too wide as too narrow.", "r²SCAN+U can choose the wrong magnetic order, or give one to a crystal that really has none."], "caution": "Some of these results are doubtful; see the notes after them.", "values": {"largest_longitudinal_e_C_per_m2": 0.64, "largest_longitudinal_d_pC_per_N": 3.1, "largest_shear_d_pC_per_N": 6.2, "size_of_hydrostatic_d_pC_per_N": 0.8, "largest_longitudinal_g_mV_m_per_N": 27.4, "largest_thickness_coupling_k2_percent": 1.1, "largest_shear_thickness_coupling_k2_percent": 3.0, "largest_clamped_film_e31f_C_per_m2": 0.55, "largest_harvesting_figure_GPa": 2.7, "e_C_per_m2": {"e11": -0.02, "e14": 0.05, "e15": 0.52, "e22": 0.25, "e31": 0.15, "e33": 0.18}, "d_pC_per_N": {"d11": -0.2, "d14": 0.4, "d15": 5.5, "d22": 1.4, "d31": 0.2, "d33": 0.4}, "elastic_constants_GPa": {"C11": 334, "C12": 147, "C13": 135, "C33": 297, "C44": 95.2, "C14": 1.4, "C15": 3.7}}, "structure": {"cell": {"a": 5.121, "c": 13.84}, "sites": [["Ni", "3a", 0, 0, 0], ["Ni", "3a", 0, 0, 0.4944], ["Fe", "3a", 0, 0, 0.2048], ["Sb", "3a", 0, 0, 0.6981], ["O", "9b", 0.0356, 0.3519, 0.7664], ["O", "9b", 0.0374, 0.6773, 0.2686]], "relaxed_in": "r²SCAN+U (U = 2.4 eV on Ni and 2.5 eV on Fe)", "starting_structure": "a calculated one from the Alexandria database"}, "ground_state": {"method": "r²SCAN+U", "program": "dft", "energy_above_hull_meV_per_atom": 21, "magnetic_order": "antiferromagnetic"}, "notes_on_the_results": {"notes": ["The longitudinal e is largest in size along (x, y, z) = (0.00, 0.85, 0.53), at +0.64 C/m². Of that, −0.05 comes from the electrons with the atoms held, and +0.69 from the atoms' shifts.", "A plate's most nearly longitudinal thickness vibration has a coupling k² of up to 1.1%, with the plate's normal along (x, y, z) = (0.04, 0.84, 0.54). Along it, the static permittivity with the cell held is 12.5, and the stiffness against stretching is 325 GPa. A shear thickness vibration's k² is up to 3.0%, with the normal along (x, y, z) = (0.37, 0.93, −0.04). Its motion is along (x, y, z) = (−0.25, 0.16, 0.96), with an e of 0.57 C/m² in size and a stiffness at zero field of 94.8 GPa. The static permittivity along that normal is 12.2.", "In a film that its substrate holds in the plane, the transverse coefficient e₃₁,f, which is the charge on its faces for a stretch in the plane, is up to 0.55 C/m² in size, with the film's normal along (x, y, z) = (−0.60, −0.60, 0.54). With that normal, e₃₁,f is −0.55 C/m² for a stretch along (x, y, z) = (0.03, 0.65, 0.76), against −0.25 for one across that. Of the −0.55, +0.03 comes from the electrons with the atoms held, and −0.58 from the atoms' shifts. The harvesting figure e₃₁,f²/ε is up to 2.7 GPa, with the normal along (x, y, z) = (−0.60, −0.60, 0.53), where the film's relative permittivity is 12.7.", "In size, the largest longitudinal d is 3.1 pC/N, along (x, y, z) = (0.05, 0.87, 0.50). The largest voltage coefficient g of a plate with electrodes on its faces, which is d over the free crystal's permittivity, both along its normal, is 27.4 mV m/N, along (x, y, z) = (0.05, 0.87, 0.49). The largest shear coefficient of any cut is 6.2 pC/N in size, with the field along (x, y, z) = (0.54, 0.84, 0.00), and the shear in a plane that contains the field. The hydrostatic coefficient, which is the polarisation that an equal pressure on all sides gives, is 0.8 pC/N in size. For a field along the polar axis, in whichever sense gives the larger result, the least of the three principal strain coefficients is 0.2 pC/N. That is no further from zero than its error of 0.8 pC/N, so its sign isn't settled.", "For comparison, the crystal was relaxed again and calculated wholly in PBEsol, with a U of 3.5 eV on Fe and 6.2 eV on Ni. Its volume there is 0.2% larger. Its gap on the k-mesh is then 2.02 eV. That gives a largest longitudinal e of 0.66 C/m² and d of 3.6 pC/N. That relaxation, and any run in PBEsol with phonons or Berry phases, count in this record's times, but not in its values."]}, "run_times": {"this_property": ["r²SCAN+U finite-difference Γ-point phonons with their ground state (20 atoms, 81 k-points, spin-polarised): 10 min on 16 vCPUs (Intel Xeon).", "r²SCAN+U single point with Berry-phase polarisation, 26 runs (20 atoms, spin-polarised): from 16 s (5×5×5 k-mesh) to 3.3 min (6×6×6 k-mesh) on 16 vCPUs (Intel Xeon), summing to 42 min.", "HSE06 single point (20 atoms, 25 k-points, spin-polarised): 49 s on 16 vCPUs (Intel Xeon).", "HSE06 DFPT permittivity and Born charges with their ground state (20 atoms, 25 k-points, further k-points of its own for the field's response, spin-polarised): 5.6 min on 32 vCPUs (Intel Xeon).", "PBEsol+U single point (20 atoms, 49 k-points, spin-polarised): 11 s on 4 vCPUs (AMD EPYC).", "PBEsol+U single point (20 atoms, 242 k-points, spin-polarised): 15 s on 16 vCPUs (AMD EPYC).", "PBEsol+U relaxation (20 atoms, 49 k-points, spin-polarised, 5 steps): 12 s on 16 vCPUs (AMD EPYC).", "PBEsol+U single point with band energies, 3 runs (20 atoms, 242 k-points, spin-polarised): from 20 s (bands at 47 k-points) to 24 s (bands at 56 k-points) on 16 vCPUs (AMD EPYC), summing to 64 s.", "PBEsol+U DFPT Γ-point phonons, permittivity and Born charges with their ground state (20 atoms, 81 k-points, further k-points of its own for the field's response, spin-polarised): 2.1 min on 16 vCPUs (Intel Xeon).", "PBEsol+U single point with Berry-phase polarisation (20 atoms, 5×5×5 k-mesh, spin-polarised): 40 s on 4 vCPUs (Intel Xeon).", "PBEsol+U single point with Berry-phase polarisation, 4 runs (20 atoms, 5×5×5 k-mesh, spin-polarised): 26 to 28 s each on 16 vCPUs (Intel Xeon), summing to 1.8 min.", "Together these used 19 vCPU-hours."]}}